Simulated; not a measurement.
{"formula": "RbKFe2S4", "space_group": "C2", "property": "band gap and magnetic moments under pressure", "method": {"name": "r²SCAN+rVV10, from cells of slightly less and more volume with the shape and atoms relaxed, at 0 K", "program": "dft", "known_error": "In our tests of r²SCAN on nine mostly stiff crystals without moments, the gap's dE/d ln V was on average 1.0 eV from the measured one and its dE/dP 7 meV per GPa, though a soft crystal's error per GPa can be many times that, and those tests say nothing of a magnet's slopes."}, "notes": ["The remaining notes are on the crystal's structure and ground state.", "Without a U, the gap in r²SCAN+rVV10 of a compound with moments on an open d shell can be several times too narrow.", "r²SCAN+rVV10 can choose the wrong magnetic order, or give one to a crystal that really has none."], "caution": "Some of these results are doubtful; see the notes after them.", "values": {"gap_slope_with_pressure_meV_per_GPa": -35.0, "gap_slope_with_log_volume_eV": 0.76, "least_direct_gap_slope_with_log_volume_eV": 0.8, "log_moment_slope_with_log_volume": 0.21, "hydrostatic_bulk_modulus_GPa": 21.7}, "structure": {"cell": {"a": 7.055, "b": 11.414, "c": 5.419, "beta": 112.82}, "sites": [["Rb", "2a", 0, 0, 0], ["K", "2b", 0, 0.2858, 0.5], ["Fe", "2a", 0, 0.6415, 0], ["Fe", "2b", 0, 0.6477, 0.5], ["S", "4c", 0.192, 0.5354, 0.3522], ["S", "4c", 0.1965, 0.752, 0.8543]], "relaxed_in": "r²SCAN+rVV10", "starting_structure": "a calculated one from the Open Quantum Materials Database"}, "ground_state": {"method": "r²SCAN+rVV10", "program": "dft", "energy_above_hull_meV_per_atom": 3, "band_gap_eV": 1.23, "magnetic_order": "ferrimagnetic"}, "notes_on_the_results": {"notes": ["With 2% less and more volume (steps of 0.02 in ln V), and the shape and atoms relaxed, in the same magnetic order, the pressure changes by +0.46 and −0.41 GPa, which is a bulk modulus of 21.7 GPa. Each 1% of volume changes a by 0.40%, b by 0.42% and c by 0.14%, and the angles too.", "The r²SCAN+rVV10 gap changes by −16 meV when squeezed and by +15 meV when stretched, so dE/d ln V is 0.76 eV and dE/dP is −35.0 meV per GPa.", "The least direct gap changes by −17 meV when squeezed and by +16 meV when stretched, so its dE/d ln V is 0.80 eV and its dE/dP is −37.1 meV per GPa.", "The integral of the spin density's size, which is 0.93 μB per atom, changes by −0.44% when squeezed and by +0.42% when stretched, so d ln m/d ln V is 0.21.", "A slope of under 1 eV in the volume is within the method's error, so even its sign is unsure.", "The remaining notes are on the crystal's structure and ground state.", "Its opposed Fe moments are equal, as in an antiferromagnet, and it counts as ferrimagnetic only because no symmetry relates their sites."]}, "run_times": {"this_property": ["r²SCAN+rVV10 relaxation in a fixed cell, 7 runs (8 atoms, 192 k-points, spin-polarised): from 27 s (3 steps) to 39 s (4 steps) on 16 vCPUs (Intel Xeon), summing to 3.8 min.", "r²SCAN+rVV10 single point with band energies, 3 runs (8 atoms, 192 k-points, spin-polarised): from 21 s (bands at 50 k-points) to 28 s (bands at 70 k-points) on 16 vCPUs (Intel Xeon), summing to 73 s.", "Together these used 81 vCPU-minutes."]}}